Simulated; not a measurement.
{"formula": "Au5Sb", "space_group": "C2/m", "property": "electric field gradients and quadrupole couplings", "method": {"name": "r²SCAN", "program": "dft", "known_error": "These runs use's own PAW data, which differ from the ground state's."}, "notes": ["The gradients are for atoms at rest. Vzz is the tensor's principal value of largest size. A coupling is the size of eQVzz/h, for the isotope's tabulated quadrupole moment Q (Stone, IAEA, INDC(NDS)-0833, 2021). A site's number counts its element's sites in the structure's order.", "Spin–orbit coupling is left out, which can move the gradients at and beside Au and Sb. In our tests it moved some heavy elements' by next to nothing, and Bi's in Bi₂Se₃ by over half."], "caution": "Some of these results are doubtful; see the notes after them.", "structure": {"cell": {"a": 9.436, "b": 4.033, "c": 6.256, "beta": 108.52}, "sites": [["Au", "2a", 0, 0, 0], ["Au", "4i", 0.3329, 0, 0.1554], ["Au", "4i", 0.3294, 0, 0.674], ["Sb", "2c", 0, 0, 0.5]], "relaxed_in": "r²SCAN", "starting_structure": "a calculated one from the Alexandria database"}, "values": {"sites": {"Au1": {"Vzz_1e21_V_per_m2": 9.11, "asymmetry": 0.32, "Vzz_axis": "along c (towards a neighbouring Sb)", "isotope": "197Au", "quadrupole_coupling_size_MHz": 121, "highest_NQR_line_MHz": 61.3}, "Au2": {"Vzz_1e21_V_per_m2": -4.97, "asymmetry": 0.64, "Vzz_axis": "at 74° to its shortest bond (to Au)", "isotope": "197Au", "quadrupole_coupling_size_MHz": 65.7, "highest_NQR_line_MHz": 35.1}, "Au3": {"Vzz_1e21_V_per_m2": -2.06, "asymmetry": 0.84, "Vzz_axis": "at 86° to its shortest bond (to Au)", "isotope": "197Au", "quadrupole_coupling_size_MHz": 27.3, "highest_NQR_line_MHz": 15.2}, "Sb": {"Vzz_1e21_V_per_m2": 5.09, "asymmetry": 0.23, "isotope": "121Sb", "quadrupole_coupling_size_MHz": 66.9, "highest_NQR_line_MHz": 19.8}}}, "ground_state": {"method": "r²SCAN", "program": "dft", "energy_above_hull_meV_per_atom": 91, "magnetic_order": "none"}, "notes_on_the_results": {"notes": ["At Au3, a coarser mesh of k-points changes the gradient by 7%.", "By Löwdin's projections in the DFT code, Au1's d orbitals hold 9.77 electrons, and dxy + dx²−y² − (dxz + dyz)/2 − dz² is +0.02, with z along the axis of Vzz; Au2's d orbitals hold 9.76 electrons, and dxy + dx²−y² − (dxz + dyz)/2 − dz² is −0.02, with z along the axis of Vzz; Au3's d orbitals hold 9.75 electrons, and dxy + dx²−y² − (dxz + dyz)/2 − dz² is −0.02, with z along the axis of Vzz. These counts move charge from anions to cations, so they compare only between sites with like neighbours, and to about 0.03 electron. A positive imbalance makes Vzz more positive, but uneven p orbitals, which aren't counted, often outweigh it.", "The gradient at Au1, Au2 and Au3 is less sure than the known error says. Those of linear gold(I) were 11 to 38% too small, and those of square-planar gold(III) up to 1.9 mm/s off, most of all where the measured one is near zero.", "At Sb, a coarser mesh of k-points may change the gradient by up to a quarter, or by 0.04 × 10²¹ V/m² where it is small.", "Where the asymmetry is near 1, Vzz's sign and axis say little.", "The remaining notes are on the crystal's structure and ground state.", "Another structure of this formula, one from Alexandria in space group P-62m, lies 8 meV per atom below the crystal."]}, "run_times": {"this_property": ["r²SCAN single point with electric field gradients (6 atoms, 3,840 k-points): 81 s on 16 vCPUs (Intel Xeon).", "r²SCAN single point with electric field gradients on a coarser k-mesh as a check (6 atoms, 1,920 k-points): 74 s on 4 vCPUs (Intel Xeon).", "r²SCAN single point (6 atoms, 864 k-points): 77 s on 4 vCPUs (Intel Xeon).", "Together these used 32 vCPU-minutes."]}}